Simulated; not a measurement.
{"formula": "AgAlGe2O6", "space_group": "C2/c", "property": "lattice thermal conductivity", "of": {"temperature_K": 600}, "method": {"name": "the phonons' Boltzmann equation with three-phonon, four-phonon and isotope scattering, and wave-like tunnelling between branches, on forces from r²SCAN", "program": "The DFT code, phono3py 4.13 and FourPhonon 1.3, with our own scripts for the force constants", "known_error": "In our tests near 300 K, some in PBEsol, crystals that were too anharmonic for this method or had imaginary modes came out at 0.3 to 4 times the measured value."}, "notes": ["The crystal is taken as perfectly ordered, and any mixing of its elements on one kind of site, as in a solid solution, would usually lower the conductivity, and greatly if their masses differ widely.", "Wavevectors q are in the reciprocal axes of the conventional cell.", "The remaining notes are on the crystal's structure and ground state.", "r²SCAN puts Cu's and Ag's filled d levels too high, so such a compound's gap is typically 0.8 to 1.5 eV too narrow, and can close."], "caution": "Some of these results are doubtful; see the notes after them.", "structure": {"cell": {"a": 9.997, "b": 10.932, "c": 5.432, "beta": 112.04}, "sites": [["Ag", "4e", 0, 0.0978, 0.25], ["Al", "4e", 0, 0.7855, 0.25], ["Ge", "8f", 0.1907, 0.417, 0.1875], ["O", "8f", 0.0928, 0.2894, 0.045], ["O", "8f", 0.1233, 0.1125, 0.6932], ["O", "8f", 0.1537, 0.4577, 0.4688]], "relaxed_in": "r²SCAN", "starting_structure": "a calculated one from the Alexandria database"}, "values": {"conductivity_W_per_m_K": null}, "ground_state": {"method": "r²SCAN", "program": "dft", "energy_above_hull_meV_per_atom": 75, "magnetic_order": "none"}, "notes_on_the_results": {"notes": ["The conductivity isn't settled, since at 600 K the calculated widths of its phonons are on average 9.5% of their frequencies, and we trust this perturbation theory only up to 8%. Without four-phonon scattering, whose calculated rates are unsure once they are so high, the mean width would be 6.3%. The fitted force constants give no imaginary phonon.", "The solution itself came to 1.19 W/(m K), as a mean over directions. That and the figures below may be far off, and count as no values. In our tests, crystals that were too anharmonic mostly came out at 0.4 to 0.9 times their measured conductivities, but CuI at 4 times. The force constants were fitted to the forces in 70 randomly displaced supercells, with Born charges found by perturbation theory with r²SCAN.", "By direction, the solution came to 1.17 W/(m K) along a, 1.00 along b and 1.24 along c, and its principal values are 1.00, 1.06 and 1.51. The lowest lies along b.", "The heat capacity is 2.71 MJ/(m³ K). In displacements as large as classical thermal motion's, the cubic forces are 22% of the harmonic ones. The strongest bonds set that figure, which says little of a loosely held atom. Over all the modes, most of which carry little heat, the phonons' widths are on average 9.5% of their frequencies, and would be 6.3% without four-phonon scattering. Four-phonon collisions make 31% of the scattering of those that carry the heat.", "Half of the heat is carried by phonons below 97 cm⁻¹, and nine tenths below 441, in a spectrum that reaches 1026 and whose widest gap runs from 624 to 812. Half is carried by free paths of over 0.78 nm, in modes that hold 4.9% of the heat capacity. Half is carried by phonons that are faster than 1.9 km/s, and half by those that live longer than 0.42 ps. These medians follow whichever modes still carry the heat, so more scattering can raise them.", "By frequency, in steps of 100 cm⁻¹ from zero, the shares of the heat are 50, 24, 11, 4, 3 and 3%, with 5% above 600. By branch, counted from the lowest at each wavevector, the first 6 carry 12, 14, 8, 5, 2 and 1%, and the other 54 together 57%.", "These are the 8 modes with the largest shares of the heat on this mesh of 450 wavevectors, each with its number of equivalent wavevectors, its frequency, speed and lifetime, and their joint share: branch 3 at q = (1/5, 0, 0), ×2, 33 cm⁻¹, 4.8 km/s, 4.8 ps, 2.7%; branch 2 at q = (0, 1/5, 0), ×2, 18 cm⁻¹, 2.7 km/s, 18 ps, 2.7%; branch 4 at q = (0, 0, 1/9), ×2, 43 cm⁻¹, 5.5 km/s, 2.8 ps, 2.1%; branch 1 at q = (1/5, 1/5, 0), ×4, 19 cm⁻¹, 2.1 km/s, 12 ps, 2.1%; branch 3 at q = (0, 1/5, 0), ×2, 25 cm⁻¹, 4.1 km/s, 5.0 ps, 1.8%; branch 2 at q = (1/5, 0, 0), ×2, 21 cm⁻¹, 2.8 km/s, 8.5 ps, 1.7%; branch 2 at q = (0, 0, 1/9), ×2, 18 cm⁻¹, 2.2 km/s, 14 ps, 1.7%; branch 2 at q = (1/5, 1/5, 0), ×4, 22 cm⁻¹, 2.7 km/s, 5.5 ps, 1.7%. The modes nearest Γ also stand for the longer waves that the mesh misses, so their shares, and those of the lowest frequencies, depend on the mesh. The four-phonon rates are sampled at random, so the lifetime and share of a mode that is scattered mostly that way can be far off.", "It would be 22% higher without four-phonon scattering, the same with one isotope of each element, and the same by relaxation times, which treat every collision as resisting the flow. Tunnelling between modes gives 58% of it, or 0.69 W/(m K), which is left out of the shares of the heat above. Our own correction for the longest sound waves, which phono3py's mesh samples poorly, gives 5% of the conductivity. In grains of 100 nm, whose walls scatter every phonon, it is 1.16 W/(m K), or 97% as much. That includes 0.69 W/(m K) of tunnelling, which was calculated again with the walls' scattering added to the modes' widths. Of the heat in those grains, tunnelling aside, half is carried below 113 cm⁻¹ and nine tenths below 457, and the lowest three branches carry 31%. With tunnelling, the conductivity within such a grain is 1.13 W/(m K) along a, 0.97 along b and 1.21 along c. Tunnelling isn't calculated again for the mean values without four-phonon scattering and with one isotope of each element, but is held at 0.69 W/(m K).", "By the fitted force constants, the lowest optical mode at Γ is 37 cm⁻¹, moving the atoms mostly along a, with 85% of its kinetic energy on Ag and 11% on O; and the lowest mode of the waves that double the cell, at q = (1/2, 1/2, 1/2), is 32 cm⁻¹, with 62% of its kinetic energy on Ag, 18% on Ge and 16% on O. Under 40 cm⁻¹ the fit can be off by tens of cm⁻¹, and can hide a weak instability. A mode can be low because its atoms are heavy, so these shares needn't show which atom is held most loosely.", "At 600 K its phonons are strongly damped. Heat then also shifts their frequencies, which is left out, and can change the value by a third or more.", "A separate calculation of its harmonic spectrum, by frozen waves, found no imaginary mode at its own wavevectors."]}, "run_times": {"this_property": ["Drawing of randomly displaced supercells: 2 s on 4 vCPUs (Intel Xeon).", "r²SCAN single point, 74 runs: from 8 s (60 atoms, 2×2×2 k-mesh) to 37 s (100 atoms, 12 k-points) on 16 vCPUs (AMD EPYC), summing to 21 min.", "r²SCAN DFPT permittivity and Born charges with their ground state (20 atoms, 60 k-points, further k-points of its own for the field's response): 46 s on 16 vCPUs (AMD EPYC).", "phono3py and FourPhonon, phonon Boltzmann transport with three-phonon scattering and randomly sampled four-phonon processes, after a fit of force constants to given forces (20 atoms, 450 three-phonon q-points): 9.9 min on 16 vCPUs (AMD EPYC).", "Together these used 8.5 vCPU-hours."]}}